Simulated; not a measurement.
{"formula": "Rb6Ba4Cu12Se13", "space_group": "Im-3", "property": "refractive index and optical absorption", "method": {"name": "r²SCAN+rVV10 by independent particles, moved to HSE06's gap, without excitons, local fields, phonons or spin–orbit coupling", "program": "dft", "known_error": "In our tests on 54 crystals with direct gaps over 1.2 eV, it missed the refractive index measured below the gap by 3% on average, while Abbe numbers were about a quarter too high, and absorption near the edge was often only half the measured."}, "notes": ["The onsets share the error of HSE06's gap. In our tests on 80 compounds of Cu or Ag, HSE06 missed the measured gap by 0.35 eV on average, and was usually too narrow.", "The remaining notes are on the crystal's structure and ground state.", "r²SCAN+rVV10 puts Cu's and Ag's filled d levels too high, so such a compound's gap is typically 0.6 to 1.1 eV too narrow, and can close."], "caution": "Some of these results are doubtful; see the notes after them.", "values": {"refractive_index_at_long_wavelengths": 2.45, "electronic_permittivity": 5.99, "refractive_index_at_589_nm": 2.7, "abbe_number": null, "onset_of_direct_absorption_at_1_per_μm_eV": 1.8, "onset_above_band_gap_eV": 0.02, "onset_of_direct_absorption_at_10_per_μm_eV": 2.73, "direct_absorption_at_589_nm_per_μm": 4.0, "efficiency_of_an_ideal_solar_cell_0.5_μm_thick_by_direct_absorption_percent": 26.0}, "structure": {"cell": {"a": 12.062}, "sites": [["Rb", "12e", 0.1485, 0, 0.5], ["Ba", "8c", 0.25, 0.25, 0.25], ["Cu", "24g", 0, 0.1956, 0.1018], ["Se", "2a", 0, 0, 0], ["Se", "24g", 0, 0.1593, 0.2956]], "relaxed_in": "r²SCAN+rVV10", "starting_structure": "a measured one from the Crystallography Open Database"}, "ground_state": {"method": "r²SCAN+rVV10", "program": "dft", "energy_above_hull_meV_per_atom": 26, "magnetic_order": "none"}, "notes_on_the_results": {"notes": ["Every transition is moved up by 0.76 eV, which makes the least direct gap 1.79 eV, as in HSE06. That is also its band gap.", "The transition across r²SCAN+rVV10's least direct gap, at Γ, is allowed: its Kane energy 2|p|²/m is 2.61 eV, as a mean over polarisations. That is summed over the 3 transitions within about 0.03 eV of the lowest.", "Up to 9 eV, the mean ε₂, smoothed by 0.1 eV, has peaks of 2.4 at 2.8 eV, 6.9 at 4.0 eV and 8.5 at 7.0 eV.", "Light of 589 nm lies above the direct gap, so the index there is the real part of a complex one, which we haven't tested and which can change fast with the wavelength. The index rises by 0.0098 from 656 to 486 nm, for an Abbe number of 174.0, which doesn't count, since the crystal absorbs at or near those wavelengths.", "Sunlight (AM1.5G) offers 20.0 mA/cm² above the band gap of 1.79 eV, of which a film 500 nm thick on a mirror, with no reflection at its front, absorbs 19.0. With only the radiative loss of a perfect absorber with that gap, a film's efficiency would be 26.0%."]}, "run_times": {"this_property": ["HSE06 single point with band energies (35 atoms, 2×2×2 k-mesh, bands at 1 k-point): 38 s on 32 vCPUs (Intel Xeon).", "r²SCAN+rVV10 single point with independent-particle optics (35 atoms, 3×3×3 k-mesh, 444 bands, k·p interpolation between the k-points): 3.1 min on 4 vCPUs (AMD EPYC).", "r²SCAN+rVV10 single point with independent-particle optics (35 atoms, 3×3×3 k-mesh, 1 k-point for the optics, 72 empty bands): 35 s on 16 vCPUs (AMD EPYC).", "Together these used 42 vCPU-minutes."]}}